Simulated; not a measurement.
{"formula": "V4AlSn", "space_group": "P4/mmm", "property": "optical response and colour of a metal", "method": {"name": "r²SCAN", "program": "dft", "known_error": "In our tests on 21 metals, its reflectance near 633 nm missed the measured one by 4 percentage points in the median, but by 19 to 28 in copper, TiN and AuAl₂, and in an earlier test by 38 in VN."}, "notes": ["The spectrum is that of independent particles, without local fields or spin–orbit coupling. The free electrons' damping isn't calculated, but taken as 0.1 eV. The transitions between bands are smeared by 0.1 eV, and their lifetimes, which would smooth peaks and dips, are left out.", "A reflectance is a flat surface's at normal incidence, and the colour is that of its mirror reflection in daylight. They and ε are means over polarisations. The film is free-standing and has that mean ε, and the sunlight is AM1.5G. The sphere is far smaller than the wavelength, and a value for a range is a mean over photon energy.", "These are the figures of the magnetic order that is given, and can change much with that order. The plasma energy and colour can be far off if the moments are false.", "The lowest plasmon is taken as the first energy at which ε₁ rises through zero with an ε₂ under 2, or under 5 if that zero is sharp. The strongest peak of energy loss can lie far higher. Over 8 eV ε₁ often grazes zero, so the plasmon can be many eV wide, and another zero could have counted. Its energy hasn't been tested against measurement.", "The remaining notes are on the crystal's structure and ground state.", "r²SCAN can give a metal moments that are too large, or that the real one lacks, and can choose the wrong order."], "caution": "The crystal's structure or ground state is in some doubt; see the notes after the results.", "values": {"unscreened_plasma_energy_of_free_electrons_eV": 2.05, "least_unscreened_plasma_energy_over_polarisations_eV": 0.92, "polarisation_of_plasmon_and_onset": "across c", "lowest_plasmon_eV": 18.41, "interband_onset_eV": null, "reflectance_percent": {"450 nm": 55, "550 nm": 54, "633 nm": 53, "650 nm": 53}, "permittivity_at_633_nm": {"ε1": 14, "ε2": 25}, "interband_ε2": {"0.5 eV": 12, "0.75 eV": 17, "1 eV": 14, "1.25 eV": 15, "1.5 eV": 24, "2 eV": 24, "3 eV": 25, "5 eV": 9.2}, "colour_CIELAB": {"L*": 78, "a*": -1, "b*": -2, "C*": 2}, "sunlight_absorbed_by_an_opaque_piece_percent": 47, "daylight_through_a_10_nm_film_percent": 16, "width_of_hyperbolic_range_eV": 0.0, "absorption_of_a_small_sphere_in_water_um2_per_um3": {"400 to 700 nm": 8.2, "700 to 1350 nm": 2.4}, "mean_interband_ε2_from_800_to_2500_nm": 16}, "structure": {"cell": {"a": 3.242, "c": 8.763}, "sites": [["V", "2g", 0, 0, 0.3109], ["V", "2h", 0.5, 0.5, 0.1705], ["Al", "1a", 0, 0, 0], ["Sn", "1d", 0.5, 0.5, 0.5]], "relaxed_in": "r²SCAN", "starting_structure": "a calculated one from the Open Quantum Materials Database"}, "ground_state": {"method": "r²SCAN", "program": "dft", "energy_above_hull_meV_per_atom": 54, "magnetic_order": "antiferromagnetic"}, "notes_on_the_results": {"notes": ["The free electrons' plasma energy is 2.05 eV (2.4 across c and 0.9 along c). The plasmon is given for light polarised across c, where the crystal conducts best. That polarisation's ε₁ first rises through zero at 0.43 eV, but with an ε₂ of 26 that is too damped to count as a plasmon. The lowest zero that is sharp, or has little loss, is the plasmon at 18.41 eV.", "Up to 8 eV, the mean ε₂ of the transitions between bands has a local peak of 29 at 1.8 eV. For light polarised across c, the ε₂ of the transitions between bands is already over 1 at 0.3 eV, the lowest energy that is looked at, so no onset is given. A clear window, in which it stays under 1 just above the plasmon, is looked for only where the plasmon lies under 5 eV.", "The absorption of a small sphere of it in water has no strong, clear peak between 0.5 and 5 eV, but rises to 58 μm² per μm³ by 5 eV. The sphere's plasmon needs ε₁ near −3.5 and a small ε₂.", "From 3.49 eV to 3.73 eV, ε₁ is negative for one polarisation and positive for another, and that is the widest of several such stretches. But to count as hyperbolic it has to be larger in size than ε₂ in both, and no such range is 0.05 eV wide. Within that stretch it comes nearest at 3.60 eV, where ε is 1.2 + 16i across c and −7.1 + 20i along c.", "The remaining notes are on the crystal's structure and ground state.", "Another structure of this formula, one from Alexandria in space group Cmmm, lies 16 meV per atom below the crystal."]}, "run_times": {"this_property": ["r²SCAN single point with independent-particle optics (6 atoms, 968 k-points, 49 empty bands, k·p interpolation between the k-points, spin-polarised): 8.0 min on 4 vCPUs (AMD EPYC)."]}}